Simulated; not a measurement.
{"formula": "C13H13ClN2O2", "space_group": "P2_1", "property": "electric field gradients and quadrupole couplings", "method": {"name": "r²SCAN+rVV10", "program": "dft", "known_error": "In our tests on 74 crystals, 83 quadrupole couplings of various elements lay typically 10% from the measured ones, and within 25% four times in five, though small ones can be far off."}, "notes": ["The gradients are for atoms at rest. Vzz is the tensor's principal value of largest size. A coupling is the size of eQVzz/h, for the isotope's tabulated quadrupole moment Q (Stone, IAEA, INDC(NDS)-0833, 2021). A site's number counts its element's sites in the structure's order.", "Our tests had no ²H, and no ¹⁴N in a molecule. Where water or a CH₃, NH₃ or NH₄ group turns, a measured coupling is an average, and can be far smaller.", "The remaining notes are on the crystal's structure and ground state.", "In a crystal of molecules, the gap in r²SCAN+rVV10 was typically 35 to 45% narrower than by G₀W₀ in our tests."], "caution": "Some of these results are doubtful; see the notes after them.", "structure": {"cell": {"a": 7.743, "b": 6.848, "c": 11.066, "beta": 93.58}, "sites": [["C", "2a", 0.0505, 0, 0.1796], ["C", "2a", 0.0946, 0.8812, 0.0845], ["C", "2a", 0.0944, 0.9401, 0.2975], ["C", "2a", 0.1831, 0.7073, 0.1071], ["C", "2a", 0.1835, 0.7675, 0.3218], ["C", "2a", 0.2161, 0.9728, 0.7479], ["C", "2a", 0.2291, 0.6502, 0.2259], ["C", "2a", 0.2995, 0.1686, 0.7632], ["C", "2a", 0.3254, 0.4615, 0.2513], ["C", "2a", 0.3384, 0.2783, 0.6644], ["C", "2a", 0.3407, 0.2438, 0.8804], ["C", "2a", 0.4223, 0.4603, 0.6795], ["C", "2a", 0.4254, 0.4178, 0.8922], ["H", "2a", 0.0181, 0.6361, 0.8368], ["H", "2a", 0.0577, 0.9255, -0.0077], ["H", "2a", 0.0779, -0.0171, 0.7621], ["H", "2a", 0.2294, 0.9141, 0.6575], ["H", "2a", 0.2171, 0.613, 0.0338], ["H", "2a", 0.2172, 0.7229, 0.4141], ["H", "2a", 0.274, 0.8705, 0.8146], ["H", "2a", 0.3064, 0.2275, 0.5731], ["H", "2a", 0.3062, 0.1672, 0.9609], ["H", "2a", 0.4274, 0.5301, 0.5015], ["H", "2a", 0.4633, 0.4802, 0.9797], ["H", "2a", 0.4649, 0.1546, 0.1931], ["H", "2a", 0.4722, 0.2026, 0.3945], ["O", "2a", 0.3599, 0.3583, 0.1617], ["O", "2a", 0.3647, 0.4192, 0.3603], ["N", "2a", 0.4631, 0.573, 0.588], ["N", "2a", 0.4658, 0.522, 0.7941], ["Cl", "2a", 0.033, 0.0828, 0.4175]], "relaxed_in": "r²SCAN+rVV10", "starting_structure": "a measured one from the Crystallography Open Database"}, "values": {"sites": {"C1": {"Vzz_1e21_V_per_m2": 2.62, "asymmetry": 0.24}, "C2": {"Vzz_1e21_V_per_m2": 2.88, "asymmetry": 0.14}, "C3": {"Vzz_1e21_V_per_m2": -3.56, "asymmetry": 0.64}, "C4": {"Vzz_1e21_V_per_m2": 3.06, "asymmetry": 0.05}, "C5": {"Vzz_1e21_V_per_m2": 2.8, "asymmetry": 0.2}, "C6": {"Vzz_1e21_V_per_m2": 0.83, "asymmetry": 0.47}, "C7": {"Vzz_1e21_V_per_m2": 2.67, "asymmetry": 0.28}, "C8": {"Vzz_1e21_V_per_m2": 4.1, "asymmetry": 0.17}, "C9": {"Vzz_1e21_V_per_m2": 3.59, "asymmetry": 0.2}, "C10": {"Vzz_1e21_V_per_m2": 1.53, "asymmetry": 0.67}, "C11": {"Vzz_1e21_V_per_m2": 1.79, "asymmetry": 0.15}, "C12": {"Vzz_1e21_V_per_m2": -2.72, "asymmetry": 0.9}, "C13": {"Vzz_1e21_V_per_m2": -3.34, "asymmetry": 0.68}, "H1": {"Vzz_1e21_V_per_m2": 2.92, "asymmetry": 0.07, "isotope": "2H", "quadrupole_coupling_size_MHz": 0.202, "highest_NQR_line_MHz": 0.155}, "H2": {"Vzz_1e21_V_per_m2": 2.87, "asymmetry": 0.06, "isotope": "2H", "quadrupole_coupling_size_MHz": 0.198, "highest_NQR_line_MHz": 0.152}, "H3": {"Vzz_1e21_V_per_m2": 2.77, "asymmetry": 0.02, "isotope": "2H", "quadrupole_coupling_size_MHz": 0.191, "highest_NQR_line_MHz": 0.145}, "H4": {"Vzz_1e21_V_per_m2": 2.81, "asymmetry": 0.04, "isotope": "2H", "quadrupole_coupling_size_MHz": 0.194, "highest_NQR_line_MHz": 0.148}, "H5": {"Vzz_1e21_V_per_m2": 2.89, "asymmetry": 0.04, "isotope": "2H", "quadrupole_coupling_size_MHz": 0.2, "highest_NQR_line_MHz": 0.152}, "H6": {"Vzz_1e21_V_per_m2": 2.87, "asymmetry": 0.05, "isotope": "2H", "quadrupole_coupling_size_MHz": 0.198, "highest_NQR_line_MHz": 0.151}, "H7": {"Vzz_1e21_V_per_m2": 2.8, "asymmetry": 0.03, "isotope": "2H", "quadrupole_coupling_size_MHz": 0.194, "highest_NQR_line_MHz": 0.147}, "H8": {"Vzz_1e21_V_per_m2": 2.84, "asymmetry": 0.09, "isotope": "2H", "quadrupole_coupling_size_MHz": 0.196, "highest_NQR_line_MHz": 0.151}, "H9": {"Vzz_1e21_V_per_m2": 2.91, "asymmetry": 0.07, "isotope": "2H", "quadrupole_coupling_size_MHz": 0.201, "highest_NQR_line_MHz": 0.154}, "H10": {"Vzz_1e21_V_per_m2": 2.94, "asymmetry": 0.19, "isotope": "2H", "quadrupole_coupling_size_MHz": 0.203, "highest_NQR_line_MHz": 0.162}, "H11": {"Vzz_1e21_V_per_m2": 2.78, "asymmetry": 0.05, "isotope": "2H", "quadrupole_coupling_size_MHz": 0.192, "highest_NQR_line_MHz": 0.147}, "H12": {"Vzz_1e21_V_per_m2": 1.83, "asymmetry": 0.28, "isotope": "2H", "quadrupole_coupling_size_MHz": 0.126, "highest_NQR_line_MHz": 0.103}, "H13": {"Vzz_1e21_V_per_m2": 2.6, "asymmetry": 0.24, "isotope": "2H", "quadrupole_coupling_size_MHz": 0.18, "highest_NQR_line_MHz": 0.146}, "O1": {"Vzz_1e21_V_per_m2": -12.3, "asymmetry": 0.58, "isotope": "17O", "quadrupole_coupling_size_MHz": 7.61, "highest_NQR_line_MHz": 2.16}, "O2": {"Vzz_1e21_V_per_m2": -12.4, "asymmetry": 0.63, "isotope": "17O", "quadrupole_coupling_size_MHz": 7.66, "highest_NQR_line_MHz": 2.15}, "N1": {"Vzz_1e21_V_per_m2": -6.3, "asymmetry": 0.58, "isotope": "14N", "quadrupole_coupling_size_MHz": 3.11, "highest_NQR_line_MHz": 2.79}, "N2": {"Vzz_1e21_V_per_m2": 3.78, "asymmetry": 0.84, "isotope": "14N", "quadrupole_coupling_size_MHz": 1.87, "highest_NQR_line_MHz": 1.79}, "Cl": {"Vzz_1e21_V_per_m2": 35.1, "asymmetry": 0.1, "Vzz_axis": "towards a neighbouring C", "isotope": "35Cl", "quadrupole_coupling_size_MHz": 69.4, "highest_NQR_line_MHz": 34.8}}}, "ground_state": {"method": "r²SCAN+rVV10", "program": "dft", "energy_above_hull_meV_per_atom": 191, "magnetic_order": "none"}, "notes_on_the_results": {"notes": ["Among the atoms of Cl, Vzz lies along 2 different directions.", "By Löwdin's projections, Cl's p orbital along the axis of Vzz holds 1.27 electrons, and the two across it 1.94 each on average. These counts move charge from anions to cations, so they compare only between sites with like neighbours, and to about 0.03 electron. In our tests such counts followed large changes of a gradient, but not always those of about 10%.", "Where the asymmetry is near 1, Vzz's sign and axis say little."]}, "run_times": {"this_property": ["r²SCAN+rVV10 single point with electric field gradients (62 atoms, 72 k-points): 45 s on 16 vCPUs (Intel Xeon).", "r²SCAN+rVV10 single point (62 atoms, 72 k-points): 41 s on 16 vCPUs (AMD EPYC).", "Together these used 23 vCPU-minutes."]}}